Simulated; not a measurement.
{"material": "I4/mmm MoSi₂(001) on I4/mcm Ta₂B(001)", "family": "joints between two conductors", "design": {"substrate": "Ta2B", "film": "MoSi2", "fit": 1}, "method": "One abrupt interface between two stoichiometric slabs in vacuum, at 0 K, with the film strained to the substrate. Indices are on the axes of each space group's standard setting. Each crystal was relaxed beforehand in r²SCAN+rVV10 in VASP. The learned potential PET-MAD ranked its faces and endings, and with D3 chose the arrangement, and but for magnetic metals and some other magnets set the film's thinning and inner displacements and each slab's far face, which DFT holds as they are. r²SCAN+rVV10 in our DFT code (PAW, 480 eV, dipole correction) relaxed up to 6 Å on each side of the interface, and the same atoms of each slab alone, for up to three pairs of endings. The values are those of the pair with the highest work of separation less the cost of its two cuts, which is the potential's less what the bare slabs gain in DFT.", "check_against_measurements": {"summary": "The works were compared with published values for 30 pairs. The 6 pairs of solid elements, whose values rest on estimated surface energies, were 0.27 J/m² off (root mean square), but the 24 of a metal on a carbide, nitride or boride, mostly measured as liquid drops and then raised by 28% (the median by which the solid metals' calculated surface energies exceed their liquids' measured surface tensions), were 1.3 J/m² too high on average, and their differences hardly beat predicting none (1.15 against 1.26 J/m²). The work functions of 41 faces, nearly all of elements, were 0.31 eV off, and 0.11 eV too low on average. Works between other compounds, and the distance, are unchecked. About a fifth of the library was added after this comparison: most of its magnets, ordered alloys and semimetals, every crystal of over 24 atoms, and those with Pr, Nd or a noble gas.", "properties": {"work of separation": {"bar": "missed, with an error in a change of 1.18 J/m², against a bar of 0.45 and 1.44 for predicting no change", "least_change_taken_as_resolved": "1.45 J/m²"}, "contact potential": {"bar": "missed, with an error in a change of 0.41 eV, against a bar of 0.30 and 0.82 for predicting no change", "least_change_taken_as_resolved": "0.45 eV"}}}, "warnings": ["Nothing tests how far the two crystals would react in time, or whether this interface could be grown. Other faces, endings or oxygen contents can give very different values."], "substrate": {"formula": "Ta2B", "space_group": "I4/mcm", "lattice_lengths_A": [5.768, 5.768, 4.861], "face": "(001)", "cells_in_the_ending": 1, "outer_planes_before_relaxing": "Ta₄, B₂ at 1.2 Å, Ta₄ at 2.4 Å", "on_the_relaxed_bare_face": "each element's outermost atom lies at a depth of 0.0 Å for Ta and 1.1 Å for B", "bare_work_function_eV": 5.03}, "film": {"formula": "MoSi2", "space_group": "I4/mmm", "lattice_lengths_A": [3.198, 3.198, 7.817], "face": "(001)", "cells_in_the_ending": 1, "outer_planes_before_relaxing": "Si, Mo at 1.3 Å, Si at 2.6 Å", "on_the_relaxed_bare_face": "each element's outermost atom lies at a depth of 0.0 Å for Si and 1.2 Å for Mo", "note": "The lattice lengths are the unstrained crystal's, and the bare levels the strained film's.", "bare_work_function_eV": 4.6}, "fit": "13 cells of MoSi₂(001) on 4 of Ta₂B(001), with [2-30] along [010], in 133.1 Å² and 237 atoms; the film is strained by +0.1% and +0.1% in the plane and +0.3% along its normal", "values": {"work_of_separation_J_per_m2": 4.42, "shortest_distance_across_A": 2.43, "contact_potential_eV": -0.43}, "standard_errors": {}, "definitions": {"work_of_separation_J_per_m2": "The energy to part the interface into two relaxed slabs, with the film still strained.", "shortest_distance_across_A": "The shortest distance between an atom of the substrate and one of the film.", "contact_potential_eV": "The film's work function less the substrate's, on the bare faces that join."}, "search": ["the learned potential PET-MAD, with D3's dispersion, relaxed 32 placings of 3 pairs of endings, and has a work of separation of 4.62 J/m² for this one", "Ta₂B ends, before relaxing and in one cell of its face, in Ta₄, B₂ at 1.2 Å, Ta₄ at 2.4 Å", "MoSi₂ ends, before relaxing and in one cell of its face, in Si, Mo at 1.3 Å, Si at 2.6 Å"], "other_endings": ["in the same DFT with Ta₂B ending in B, Ta₄ at 1.2 Å, B₂ at 2.4 Å (the cut goes through a plane of B₂, and leaves it partly filled, with B), which ranks 0.34 J/m² behind: contact potential −0.65 eV and work of separation 4.06 J/m², with a bare work function of 5.25 eV for Ta₂B and Si–B nearest across (its joined cell's furthest atom, of B, moved 0.59 Å)", "in the same DFT with Ta₂B ending in B₂, Ta₄ at 1.2 Å, B₂ at 2.4 Å, which ranks 0.73 J/m² behind: contact potential −0.89 eV and work of separation 3.68 J/m², with a bare work function of 5.50 eV for Ta₂B and Si–B nearest across (its joined cell's furthest atom, of B, moved 0.77 Å)"], "bonding": "shortest distance across 2.43 Å (Si–Ta, the film's atom first); contacts within 1.17 times their covalent radii and 0.7 Å of both atoms' shortest: Si–Ta 27.0 per nm² at 2.43–3.05 Å, Mo–Ta 3.0 per nm² at 3.22 Å", "structure": {"cell_A": [[11.536, 0.0, 0.0], [0.0, 11.536, 0.0], [0.0, 0.0, 35.84]], "symbols": "B B Ta Ta Ta Ta B B Ta Ta Ta Ta B B Ta Ta Ta Ta B B Ta Ta Ta Ta B B Ta Ta Ta Ta B B Ta Ta Ta Ta B B Ta Ta Ta Ta B B Ta Ta Ta Ta B B Ta Ta Ta Ta B B Ta Ta Ta Ta B B Ta Ta Ta Ta B B Ta Ta Ta Ta B B Ta Ta Ta Ta B B Ta Ta Ta Ta B B Ta Ta Ta Ta B B Ta Ta Ta Ta B B Ta Ta Ta Ta B B Ta Ta Ta Ta B B Ta Ta Ta Ta B B Ta Ta Ta Ta Si Mo Si Si Mo Si Si Mo Si Si Mo Si Si Mo Si Si Mo Si Si Mo Si Si Mo Si Si Mo Si Si Mo Si Si Mo Si Si Mo Si Si Mo Si Si Mo Si Si Mo Si Si Mo Si Si Mo Si Si Mo Si Si Mo Si Si Mo Si Si Mo Si Si Mo Si Si Mo Si Si Mo Si Si Mo Si Si Mo Si Si Mo Si Si Mo Si Si Mo Si Si Mo Si Si Mo Si Si Mo Si Si Mo Si Si Mo Si Si Mo Si Si Mo Si Si Mo Si Si Mo Si Si Mo Si", "substrate_atoms": 120, "positions_from_the_learned_potential_A": [[2.89, 2.88, 6.66], [5.77, 0.0, 6.67], [1.91, 0.98, 7.3], [3.87, 4.79, 7.3], [4.79, 1.91, 7.3], [0.98, 3.87, 7.3], [0.0, 11.53, 8.5], [2.89, 2.88, 8.5], [4.8, 3.85, 9.74], [0.97, 1.92, 9.74], [1.92, 4.8, 9.74], [3.86, 0.97, 9.74], [2.88, 2.88, 10.99], [0.0, 11.54, 10.99], [1.92, 0.97, 12.18], [3.85, 4.8, 12.18], [4.8, 1.92, 12.18], [0.97, 3.85, 12.18], [11.53, 0.04, 13.39], [2.89, 2.88, 13.36], [4.8, 3.8, 14.64], [0.97, 1.97, 14.64], [1.96, 4.8, 14.64], [3.8, 0.97, 14.64], [2.88, 2.88, 15.93], [11.47, 0.11, 15.8], [1.86, 1.04, 17.09], [3.91, 4.73, 17.09], [4.72, 1.86, 17.09], [1.04, 3.91, 17.09], [2.89, 8.65, 6.66], [5.77, 5.77, 6.67], [1.91, 6.75, 7.3], [3.87, 10.56, 7.3], [4.79, 7.68, 7.3], [0.98, 9.63, 7.3], [0.0, 5.77, 8.5], [2.89, 8.65, 8.5], [4.8, 9.62, 9.74], [0.97, 7.68, 9.74], [1.92, 10.57, 9.74], [3.86, 6.74, 9.74], [2.88, 8.65, 10.99], [0.0, 5.77, 10.99], [1.94, 6.74, 12.18], [3.83, 10.57, 12.19], [4.81, 7.69, 12.18], [0.96, 9.62, 12.18], [0.04, 5.77, 13.38], [2.88, 8.65, 13.52], [4.81, 9.6, 14.6], [0.96, 7.7, 14.6], [1.9, 10.63, 14.58], [3.87, 6.68, 14.58], [2.88, 8.65, 15.62], [0.11, 5.83, 15.8], [2.01, 7.07, 17.14], [3.75, 10.24, 17.13], [4.94, 7.53, 16.92], [0.83, 9.78, 16.92], [8.66, 2.88, 6.66], [0.0, 0.0, 6.67], [7.68, 0.98, 7.3], [9.63, 4.79, 7.3], [10.56, 1.91, 7.3], [6.75, 3.87, 7.3], [5.77, 11.53, 8.5], [8.66, 2.88, 8.5], [10.57, 3.85, 9.74], [6.74, 1.92, 9.74], [7.68, 4.8, 9.74], [9.62, 0.97, 9.74], [8.65, 2.88, 10.99], [5.77, 11.54, 10.99], [7.69, 0.96, 12.18], [9.62, 4.8, 12.18], [10.57, 1.94, 12.18], [6.74, 3.83, 12.18], [5.73, 11.53, 13.39], [8.65, 2.88, 13.53], [10.63, 3.87, 14.58], [6.68, 1.9, 14.58], [7.7, 4.81, 14.6], [9.6, 0.95, 14.6], [8.65, 2.88, 15.62], [5.66, 11.47, 15.8], [7.53, 0.82, 16.92], [9.77, 4.94, 16.91], [10.23, 2.02, 17.14], [7.07, 3.75, 17.13], [8.66, 8.65, 6.66], [0.0, 5.77, 6.67], [7.68, 6.75, 7.3], [9.63, 10.56, 7.3], [10.56, 7.68, 7.3], [6.75, 9.63, 7.3], [5.77, 5.77, 8.5], [8.66, 8.65, 8.5], [10.57, 9.62, 9.74], [6.74, 7.68, 9.74], [7.68, 10.57, 9.74], [9.62, 6.74, 9.74], [8.65, 8.65, 10.99], [5.77, 5.77, 10.99], [7.7, 6.72, 12.17], [9.6, 10.58, 12.17], [10.58, 7.71, 12.17], [6.72, 9.6, 12.17], [5.78, 5.73, 13.38], [8.65, 8.65, 13.52], [10.59, 9.67, 14.56], [6.72, 7.64, 14.56], [7.64, 10.59, 14.56], [9.67, 6.72, 14.56], [8.65, 8.65, 15.55], [5.84, 5.65, 15.8], [7.76, 6.81, 17.0], [9.55, 10.49, 17.0], [10.5, 7.75, 17.0], [6.81, 9.55, 17.0], [2.44, 5.1, 29.18], [2.88, 2.88, 27.94], [2.44, 5.1, 26.68], [2.0, 7.32, 25.38], [2.44, 5.1, 24.1], [2.88, 2.89, 22.82], [2.41, 5.05, 21.54], [2.88, 2.88, 20.13], [2.3, 5.24, 19.03], [6.88, 5.99, 29.18], [7.32, 3.77, 27.94], [6.88, 5.99, 26.68], [6.43, 8.21, 25.38], [6.88, 5.99, 24.1], [7.31, 3.78, 22.85], [6.88, 6.06, 21.46], [7.29, 3.8, 20.39], [6.62, 5.73, 18.94], [4.22, 7.76, 29.18], [4.66, 5.54, 27.94], [4.22, 7.76, 26.68], [3.77, 9.98, 25.38], [4.22, 7.77, 24.1], [4.65, 5.56, 22.82], [4.24, 7.77, 21.55], [4.58, 5.58, 20.29], [3.91, 7.92, 19.08], [11.32, 6.88, 29.18], [0.22, 4.66, 27.94], [11.32, 6.88, 26.68], [10.87, 9.1, 25.38], [11.31, 6.88, 24.1], [0.21, 4.65, 22.82], [11.25, 6.88, 21.46], [0.2, 4.58, 20.29], [0.04, 6.62, 18.94], [8.65, 8.65, 29.18], [9.1, 6.43, 27.94], [8.65, 8.65, 26.68], [8.21, 10.87, 25.38], [8.65, 8.65, 24.1], [9.09, 6.45, 22.77], [8.65, 8.65, 21.34], [9.13, 6.4, 20.06], [8.65, 8.65, 18.8], [5.99, 10.43, 29.18], [6.43, 8.21, 27.94], [5.99, 10.43, 26.68], [5.55, 1.11, 25.38], [5.99, 10.43, 24.1], [6.45, 8.22, 22.77], [6.06, 10.43, 21.45], [6.4, 8.17, 20.06], [5.73, 10.71, 18.93], [3.33, 0.66, 29.18], [3.77, 9.98, 27.94], [3.33, 0.66, 26.68], [2.88, 2.89, 25.38], [3.33, 0.67, 24.1], [3.78, 9.99, 22.85], [3.37, 0.72, 21.54], [3.8, 10.01, 20.39], [3.47, 0.54, 19.03], [1.55, 9.54, 29.18], [2.0, 7.32, 27.94], [1.55, 9.54, 26.68], [1.11, 0.22, 25.38], [1.55, 9.54, 24.1], [1.99, 7.31, 22.85], [1.53, 9.54, 21.55], [1.97, 7.29, 20.39], [1.86, 9.39, 19.08], [10.43, 11.31, 29.18], [10.87, 9.09, 27.94], [10.43, 11.31, 26.68], [9.98, 2.0, 25.38], [10.43, 11.32, 24.1], [10.86, 9.09, 22.77], [10.43, 11.25, 21.45], [10.91, 9.13, 20.06], [10.69, 0.04, 18.94], [7.77, 1.55, 29.18], [8.21, 10.87, 27.94], [7.77, 1.55, 26.68], [7.32, 3.77, 25.38], [7.76, 1.55, 24.1], [8.22, 10.86, 22.77], [7.77, 1.53, 21.55], [8.18, 10.91, 20.05], [7.92, 1.86, 19.08], [5.1, 3.33, 29.18], [5.55, 1.11, 27.94], [5.1, 3.33, 26.68], [4.66, 5.55, 25.38], [5.1, 3.33, 24.1], [5.55, 1.12, 22.82], [5.05, 3.37, 21.54], [5.57, 1.2, 20.29], [5.23, 3.47, 19.03], [0.67, 2.44, 29.18], [1.11, 0.22, 27.94], [0.67, 2.44, 26.68], [0.22, 4.66, 25.38], [0.67, 2.44, 24.1], [1.12, 0.22, 22.82], [0.72, 2.4, 21.54], [1.19, 0.19, 20.29], [0.53, 2.3, 19.03], [9.54, 4.21, 29.18], [9.98, 2.0, 27.94], [9.54, 4.21, 26.68], [9.1, 6.43, 25.38], [9.54, 4.22, 24.1], [9.99, 1.98, 22.85], [9.54, 4.24, 21.55], [10.01, 1.97, 20.39], [9.39, 3.91, 19.08]], "relaxed_positions_A": [[2.89, 2.88, 6.66], [5.77, 0.0, 6.67], [1.91, 0.98, 7.3], [3.87, 4.79, 7.3], [4.79, 1.91, 7.3], [0.98, 3.87, 7.3], [0.0, 11.53, 8.5], [2.89, 2.88, 8.5], [4.8, 3.85, 9.74], [0.97, 1.92, 9.74], [1.92, 4.8, 9.74], [3.86, 0.97, 9.74], [2.88, 2.88, 10.99], [0.0, 11.54, 10.99], [1.93, 0.96, 12.17], [3.84, 4.81, 12.17], [4.81, 1.93, 12.17], [0.96, 3.84, 12.17], [11.54, 0.03, 13.32], [2.89, 2.88, 13.36], [4.8, 3.82, 14.63], [0.97, 1.95, 14.63], [1.95, 4.8, 14.63], [3.82, 0.97, 14.63], [2.89, 2.88, 15.94], [11.47, 0.1, 15.84], [1.89, 1.01, 17.08], [3.88, 4.76, 17.08], [4.76, 1.88, 17.08], [1.01, 3.88, 17.08], [2.89, 8.65, 6.66], [5.77, 5.77, 6.67], [1.91, 6.75, 7.3], [3.87, 10.56, 7.3], [4.79, 7.68, 7.3], [0.98, 9.63, 7.3], [0.0, 5.77, 8.5], [2.89, 8.65, 8.5], [4.8, 9.62, 9.74], [0.97, 7.68, 9.74], [1.92, 10.57, 9.74], [3.86, 6.74, 9.74], [2.88, 8.65, 10.99], [0.0, 5.77, 10.99], [1.95, 6.73, 12.16], [3.82, 10.57, 12.16], [4.81, 7.7, 12.16], [0.96, 9.6, 12.16], [0.03, 5.77, 13.32], [2.89, 8.65, 13.5], [4.82, 9.62, 14.59], [0.95, 7.69, 14.59], [1.9, 10.62, 14.57], [3.87, 6.68, 14.57], [2.89, 8.65, 15.66], [0.1, 5.83, 15.84], [2.02, 7.05, 17.17], [3.75, 10.25, 17.17], [4.95, 7.54, 16.92], [0.82, 9.76, 16.92], [8.66, 2.88, 6.66], [0.0, 0.0, 6.67], [7.68, 0.98, 7.3], [9.63, 4.79, 7.3], [10.56, 1.91, 7.3], [6.75, 3.87, 7.3], [5.77, 11.53, 8.5], [8.66, 2.88, 8.5], [10.57, 3.85, 9.74], [6.74, 1.92, 9.74], [7.68, 4.8, 9.74], [9.62, 0.97, 9.74], [8.65, 2.88, 10.99], [5.77, 11.54, 10.99], [7.7, 0.96, 12.16], [9.6, 4.81, 12.16], [10.58, 1.95, 12.16], [6.73, 3.82, 12.16], [5.74, 11.54, 13.32], [8.65, 2.88, 13.5], [10.62, 3.87, 14.57], [6.68, 1.89, 14.57], [7.69, 4.82, 14.59], [9.62, 0.95, 14.59], [8.65, 2.88, 15.66], [5.67, 11.47, 15.84], [7.55, 0.82, 16.92], [9.76, 4.95, 16.92], [10.25, 2.02, 17.17], [7.05, 3.75, 17.17], [8.66, 8.65, 6.66], [0.0, 5.77, 6.67], [7.68, 6.75, 7.3], [9.63, 10.56, 7.3], [10.56, 7.68, 7.3], [6.75, 9.63, 7.3], [5.77, 5.77, 8.5], [8.66, 8.65, 8.5], [10.57, 9.62, 9.74], [6.74, 7.68, 9.74], [7.68, 10.57, 9.74], [9.62, 6.74, 9.74], [8.65, 8.65, 10.99], [5.77, 5.77, 10.99], [7.71, 6.73, 12.15], [9.6, 10.58, 12.15], [10.58, 7.71, 12.15], [6.73, 9.6, 12.15], [5.77, 5.74, 13.32], [8.65, 8.65, 13.51], [10.59, 9.67, 14.54], [6.71, 7.64, 14.54], [7.64, 10.59, 14.54], [9.67, 6.71, 14.54], [8.65, 8.65, 15.51], [5.83, 5.67, 15.84], [7.83, 6.8, 16.98], [9.48, 10.5, 16.98], [10.5, 7.82, 16.98], [6.8, 9.48, 16.98], [2.44, 5.1, 29.22], [2.88, 2.88, 27.98], [2.44, 5.1, 26.73], [2.0, 7.32, 25.42], [2.44, 5.1, 24.15], [2.89, 2.88, 22.87], [2.4, 5.06, 21.56], [2.89, 2.88, 19.98], [2.31, 5.2, 19.04], [6.88, 5.99, 29.22], [7.32, 3.77, 27.98], [6.88, 5.99, 26.73], [6.44, 8.21, 25.42], [6.88, 5.99, 24.15], [7.32, 3.78, 22.89], [6.88, 6.07, 21.47], [7.29, 3.81, 20.38], [6.61, 5.76, 18.91], [4.22, 7.76, 29.22], [4.66, 5.54, 27.98], [4.22, 7.76, 26.73], [3.77, 9.98, 25.42], [4.22, 7.77, 24.15], [4.66, 5.56, 22.86], [4.24, 7.76, 21.57], [4.57, 5.57, 20.3], [3.92, 7.89, 19.09], [11.32, 6.88, 29.22], [0.22, 4.66, 27.98], [11.32, 6.88, 26.73], [10.87, 9.1, 25.42], [11.32, 6.88, 24.15], [0.21, 4.66, 22.86], [11.24, 6.88, 21.47], [0.2, 4.57, 20.3], [0.01, 6.61, 18.91], [8.66, 8.65, 29.22], [9.1, 6.43, 27.98], [8.65, 8.65, 26.73], [8.21, 10.87, 25.42], [8.65, 8.65, 24.15], [9.08, 6.44, 22.83], [8.65, 8.65, 21.35], [9.15, 6.39, 20.01], [8.65, 8.65, 18.82], [5.99, 10.43, 29.22], [6.43, 8.21, 27.98], [5.99, 10.43, 26.73], [5.55, 1.11, 25.42], [5.99, 10.43, 24.15], [6.44, 8.22, 22.83], [6.07, 10.43, 21.47], [6.39, 8.15, 20.02], [5.76, 10.7, 18.91], [3.33, 0.66, 29.22], [3.77, 9.98, 27.98], [3.33, 0.66, 26.73], [2.89, 2.88, 25.42], [3.33, 0.67, 24.15], [3.78, 9.99, 22.89], [3.37, 0.71, 21.56], [3.82, 10.01, 20.38], [3.46, 0.57, 19.04], [1.56, 9.54, 29.22], [2.0, 7.32, 27.98], [1.55, 9.54, 26.73], [1.11, 0.22, 25.42], [1.55, 9.54, 24.15], [1.99, 7.31, 22.89], [1.53, 9.54, 21.57], [1.96, 7.29, 20.38], [1.85, 9.42, 19.09], [10.43, 11.31, 29.22], [10.87, 9.09, 27.98], [10.43, 11.31, 26.73], [9.98, 2.0, 25.42], [10.43, 11.32, 24.15], [10.86, 9.08, 22.83], [10.43, 11.24, 21.47], [10.91, 9.15, 20.01], [10.7, 0.01, 18.91], [7.77, 1.55, 29.22], [8.21, 10.87, 27.98], [7.77, 1.55, 26.73], [7.32, 3.77, 25.42], [7.77, 1.55, 24.15], [8.22, 10.86, 22.83], [7.76, 1.53, 21.57], [8.15, 10.91, 20.01], [7.89, 1.85, 19.09], [5.11, 3.33, 29.22], [5.55, 1.11, 27.98], [5.1, 3.33, 26.73], [4.66, 5.55, 25.42], [5.1, 3.33, 24.15], [5.56, 1.11, 22.86], [5.06, 3.37, 21.56], [5.57, 1.2, 20.3], [5.2, 3.46, 19.04], [0.67, 2.44, 29.22], [1.11, 0.22, 27.98], [0.67, 2.44, 26.73], [0.22, 4.66, 25.42], [0.67, 2.44, 24.15], [1.11, 0.21, 22.86], [0.71, 2.4, 21.56], [1.2, 0.2, 20.3], [0.57, 2.31, 19.04], [9.54, 4.21, 29.22], [9.98, 2.0, 27.98], [9.54, 4.21, 26.73], [9.1, 6.43, 25.42], [9.54, 4.22, 24.15], [9.99, 1.99, 22.89], [9.54, 4.24, 21.57], [10.02, 1.95, 20.38], [9.42, 3.92, 19.09]], "largest_force_eV_per_A": 0.073}, "run_times": ["structure search with the learned potential PET-MAD and D3 (237 atoms): 611 s on 16 vCPUs (AMD EPYC).", "r²SCAN+rVV10 relaxation of a slab in our DFT code, 7 runs (117 to 237 atoms): 192 to 1,519 s each on 16 vCPUs (Intel Xeon).", "r²SCAN+rVV10 single point of a slab in our DFT code, 3 runs (237 atoms): 411 to 764 s each on 60 vCPUs (AMD EPYC, Intel Xeon).", "r²SCAN+rVV10 single point of a slab in our DFT code, 4 runs (117 to 120 atoms): 120 to 289 s each on 16 vCPUs (Intel Xeon)."]}